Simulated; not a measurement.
{"property": "capture of carriers at a defect's level", "host": "monoclinic HfO₂", "formula": "HfO2", "space_group": "P2_1/c", "defect": "Ba on a site of Hf next to La on a site of Hf", "symbol": "Ba_Hf–La_Hf", "level": "(-2/-3)", "series": ["Capture at the levels of Ba_Hf–La_Hf in monoclinic HfO₂", "Capture at the (-2/-3) level of Ba_Hf in monoclinic HfO₂, alone and with a neighbouring defect", "Capture at the (-2/-3) level of La_Hf in monoclinic HfO₂, alone and with a neighbouring defect"], "method": "Every value is calculated by DFT, and not measured, in our plane-wave PAW DFT code. Each is under its method's name: the screened hybrid HSE06; DD-r²SCAN, which is r²SCAN with a share of 1/ε∞ = 0.22 of unscreened exact exchange; the middle-range hybrid HISS; or plain r²SCAN, whose gap is too narrow. The cell has 144 sites, on r²SCAN's lattice, with one mean-value k-point and smooth cutoffs centred on 510 eV (HSE06 and HISS) and 540 eV (DD-r²SCAN and r²SCAN). Each charge's start came from a search of many sites, shapes and spins in r²SCAN and HSE06, on an earlier build. HSE06 relaxed those starts. To find two states that a downhill path joins, one charge's structure is then given the other charge and relaxed. Each method relaxed both states at those spins, and followed each along the line through the minima, with closed shells kept unpolarised. Lower electronic states were searched for at both minima's structures, and not at the other points. The points take a looser SCF tolerance than the default, which moved a test's energy by under 0.2 meV. Where the carrier leaves its orbital on the defect, the difference of the two curves is extended as a straight line. Levels have Kumagai and Oba's correction (Phys. Rev. B 89, 195205), and count from that method's own band edges. The ions beyond the cell are added, as a second vibration that a point charge displaces, to the relaxation energies, Huang–Rhys factors, light, barriers and cross-sections. Cross-sections follow Alkauskas, Yan and Van de Walle (Phys. Rev. B 90, 075202), on each method's anharmonic curves. All take HSE06's electron–phonon coupling with the bands within 26 meV of the edge, uncorrected for the cell's charge, and a point charge's Sommerfeld factor at HSE06's harmonic mean mass. That analysis is by our own code. There is no spin–orbit coupling, dispersion term, vibrational entropy or narrowing of the gap by vibrations.", "lab_check": {"result": "This kind missed most of the marks that were set before it was compared with measurements. Only its levels passed. The figures are HSE06's, mostly for Si, Ge and GaN, and no gate oxide or silicon nitride was checked.", "levels": "Passed in HSE06 and DD-r²SCAN, and missed in the other two. 55 of 57 were found, and missed by 0.13 eV on average (10% of the gap), and by up to 0.67. DD-r²SCAN's missed by 0.13, HISS's by 0.18 and r²SCAN's by 0.28. Differences within a host missed by 0.14 eV, which is 90% of their mean size, though those over 0.2 eV had the right sign in 93% of pairs. The only three in oxides (Ga₂O₃ and ZnO) were all about 0.4 eV too shallow (34 to 71% of their depth). HSE06's gaps of GaN and AlN are 8% too narrow, and the other hybrids' 5 to 16% too wide. Oxides' gaps may be further off.", "relaxation_energies": "Missed. 20 were too large by 0.17 eV on average (53% of the measured mean), as an offset and not a factor, and the other hybrids' were larger still. In GaN about 0.07 eV of that comes from how the measured ones are defined. Changes within a host were good to 28%, and those over 0.1 eV had the right sign in 96% of pairs. Ten phonon energies were 37% too low, largely as they leave out the ions beyond the cell.", "light": "Missed. All 16 energies were too low, by 0.45 eV on average (17%; DD-r²SCAN's missed by 12% and HISS's by 11%) and by up to 1.3 in ZnO, though changes over 0.2 eV within a host all had the right sign. Ten widths in GaN were within 11% on average, but their order was unreliable.", "cross_sections": "Missed badly. 30 of 44 got a value. The 16 that release under three times their relaxation energy were off by a median factor of 10, and by up to 10⁵. The other 14 were off by a median factor of about 6,000, and by up to 10¹⁰ or more, nearly all too low, as were all 7 at attractive centres.", "barriers": "Missed. The cross-sections' own had a value for only 11, which missed by 0.02 eV on average, or as much as their size. Of the 16 classical barriers on the curves, 8 were under 0.1 eV, and the rest were 0.12 to 2.3 eV. So a high barrier or a small cross-section here doesn't show that the real capture is slow."}, "known_error": "A random sample, of 69 levels of 25 defects, was repeated in HSE06 in a cell about twice as large, at one k-point. In gaps over 2 eV the levels moved by 0.3% of the gap on average, the relaxation energies by 1.5% of their mean and the barriers by 5% of theirs. In narrower gaps those were 1.3%, 7% and 27%, the last mostly in a few cases. Cross-sections typically moved under twofold, but at worst by over 10⁵ (in Ge). By the later, fuller set of those repeats, about one in nine distances between the minima, and one in seven Huang–Rhys factors, moved by 10% or more. Searching 26 crossings in all coordinates changed their barriers by about 20% of their mean, and lowered 5 by over 0.1 eV. In a small cell, VASP's HSE06 repeated 172 sums of the two relaxation energies to 0.3% of their mean in the wider gaps, and to 0.5% in the narrower. In one more it ended in another electronic state, and was 55% higher. A barrier that rests on an extended curve is rough. Searching 61 defects again, with three times the random moves, found a lower state at 7 of their 183 stable charges (4%).", "definitions": "Q is the mass-weighted distance along the straight line from the higher charge's minimum (x = 0) to the lower's (x = 1). A charge's relaxation energy is its energy at the other's structure above its own minimum. Its phonon energy is from the cell's curvature along Q about that minimum, and its Huang–Rhys factor counts the phonons in its relaxation. A barrier on the curves is the least classical energy at which the two states meet, with the carrier at its band's edge. Tunnelling or a crossing off the line can make a real activation energy far lower, and a repulsive centre's field adds to it. Marcus's is (released − λ)²/4λ, for the mean relaxation energy λ, where the two are within twofold. A capture is inverted if it releases more than the final charge's relaxation energy. Light's energies are vertical ones, between the level and that band's edge. They're given where they lie in the gap and both charges keep the carrier on the defect, and don't show that it glows. A width is at half height, for a Gaussian. It takes one vibration along the line for all those in the cell, and so is narrower than they would give wherever soft and stiff ones both take part. A cross-section is for direct capture by many phonons alone, into one final structure, and is the coefficient over √(3kT/m), with the density-of-states mass. It leaves out capture through excited or hydrogen-like states, other vibrations, Auger capture and light, so a real one can be far larger. The carrier is taken to be in its band, though many oxides trap holes by themselves. A host's atom between the sites, with an empty site beside it, has sometimes just swung aside by about 1 Å, with its bonds whole. A small v is a vacancy.", "notes_with_values_in_HSE06_unless_they_name_another_method": ["In this host HSE06 traps a hole with no defect, about 0.11 eV from its band's edge. So a defect binds one only by as much as its level is deeper than that.", "Some of these results are doubtful; see the notes after them."], "band_gap_eV": {"HSE06": 5.72, "DD-r²SCAN": 6.58, "HISS": 6.58, "r²SCAN": 4.59}, "level_above_valence_band_eV": {"HSE06": 1.69, "DD-r²SCAN": 2.17, "HISS": 2.16, "r²SCAN": 1.03}, "distance_between_the_minima_u½Å": {"HSE06": 4.98, "DD-r²SCAN": 5.16, "HISS": 5.07, "r²SCAN": 4.91}, "longest_move_of_an_atom_Å": {"HSE06": 0.3, "DD-r²SCAN": 0.33, "HISS": 0.32, "r²SCAN": 0.3}, "part_of_each_relaxation_energy_from_ions_beyond_the_cell_eV": 0.28, "states": [{"charge": -2, "net_spin_μB": 1, "structure_in_HSE06": "One Ba lies 0.44 Å from a 7-fold site of Hf, with 8 O at 2.38 to 3.27 Å. One La lies on a 7-fold site of Hf, with 7 O at 2.26 to 2.44 Å. Those two atoms are 3.67 Å apart. Of the host's other atoms, these have drawn together: O–Hf from 3.57 to 2.83 Å.", "relaxation_energy_eV": {"HSE06": 1.18, "DD-r²SCAN": 1.3, "HISS": 1.39}, "phonon_energy_meV": {"HSE06": 20, "DD-r²SCAN": 20, "HISS": 21, "r²SCAN": 17}, "Huang_Rhys_factor": {"HSE06": 49.0, "DD-r²SCAN": 55.0, "HISS": 56.0, "r²SCAN": 32.0}}, {"charge": -3, "net_spin_μB": 0, "structure_in_HSE06": "One Ba lies on a 7-fold site of Hf, with 7 O at 2.32 to 2.57 Å. One La lies on a 7-fold site of Hf, with 7 O at 2.27 to 2.44 Å. Those two atoms are 3.52 Å apart.", "relaxation_energy_eV": {"HSE06": 1.62, "DD-r²SCAN": 1.69, "HISS": 1.78, "r²SCAN": 1.43}, "phonon_energy_meV": {"HSE06": 22, "DD-r²SCAN": 22, "HISS": 22, "r²SCAN": 21}, "Huang_Rhys_factor": {"HSE06": 65.0, "DD-r²SCAN": 69.0, "HISS": 71.0, "r²SCAN": 58.0}}], "electron_capture": {"reaction": "Ba_Hf–La_Hf(-2) + e⁻ → Ba_Hf–La_Hf(-3)", "centre": "repulsive", "energy_released_eV": {"HSE06": 4.03, "DD-r²SCAN": 4.41, "HISS": 4.42, "r²SCAN": 3.55}, "Marcus's_barrier_eV": {"HSE06": 1.23, "DD-r²SCAN": 1.42, "HISS": 1.26, "r²SCAN": 1.35}, "emitted_light_eV": {"HSE06": 2.4, "DD-r²SCAN": 2.72, "HISS": 2.63, "r²SCAN": 2.12}, "its_width_at_0_K_eV": {"HSE06": 0.55, "DD-r²SCAN": 0.55, "HISS": 0.57, "r²SCAN": 0.52}, "absorbed_light_that_frees_the_carrier_eV": {"HSE06": 5.2, "DD-r²SCAN": 5.71, "HISS": 5.81, "r²SCAN": 4.33}, "direct_multiphonon_cross_section_at_300_K_cm²": {"HSE06": "under 1e-24", "DD-r²SCAN": "under 1e-24", "HISS": "under 1e-24", "r²SCAN": "under 1e-24"}, "in_HSE06": {"coupling_eV_per_u½Å": 0.014, "coupling_taken_at": "Ba_Hf–La_Hf(-3)", "Sommerfeld_factor_at_300_K": 0.00016}}, "hole_capture": {"reaction": "Ba_Hf–La_Hf(-3) + h⁺ → Ba_Hf–La_Hf(-2)", "centre": "attractive", "energy_released_eV": {"HSE06": 1.69, "DD-r²SCAN": 2.17, "HISS": 2.16, "r²SCAN": 1.03}, "barrier_rests_on_an_extended_curve_in": "HSE06, DD-r²SCAN, HISS and r²SCAN", "barrier_on_the_curves_eV": {"DD-r²SCAN": "0.1 to 0.3, by where the extension begins", "r²SCAN": 0.05}, "Marcus's_barrier_eV": {"HSE06": 0.02, "DD-r²SCAN": 0.07, "HISS": 0.05, "r²SCAN": 0.0}, "emitted_light_eV": {"HSE06": 0.52, "DD-r²SCAN": 0.87, "HISS": 0.77, "r²SCAN": 0.25}, "its_width_at_0_K_eV": {"HSE06": 0.41, "DD-r²SCAN": 0.43, "HISS": 0.45}, "absorbed_light_that_frees_the_carrier_eV": {"HSE06": 3.32, "DD-r²SCAN": 3.86, "HISS": 3.94, "r²SCAN": 2.47}, "doubts_on_the_cross_section": "A value over 1.4e-14 cm² passes what s-wave scattering allows at 300 K, so it only shows that the capture is very fast.", "direct_multiphonon_cross_section_at_300_K_cm²": {"HSE06": 3.5e-14, "HISS": 6.1e-15, "r²SCAN": 2e-13}, "its_range_among_the_hybrids_in_decades": 0.8, "in_HSE06": {"coupling_eV_per_u½Å": 0.0098, "coupling_taken_at": "Ba_Hf–La_Hf(-2)", "Sommerfeld_factor_at_300_K": 45.0, "coefficient_at_300_K_cm³_per_s": 2.3e-07, "cross_section_cm²": {"150 K": 4.3e-14, "450 K": 3.7e-14}, "its_activation_energy_near_300_K_eV": 0.0}}, "agreement_between_methods": {"the_level_lies": {"in the gap's lower half": "HSE06, DD-r²SCAN, HISS and r²SCAN"}, "the_lower_barrier_on_the_curves_is": {"the hole's": "HSE06, HISS and r²SCAN"}, "the_electron's_capture_is": {"inverted": "HSE06, DD-r²SCAN, HISS and r²SCAN"}, "range_of_λ_among_the_hybrids_as_percent_of_its_mean": 12}, "atoms_in_HSE06": {"orbital_that_takes_the_carrier": "By Löwdin's projections at x = 0.5 and one k-point, which can make like atoms differ, it has 39% on O15 (mostly p) and 39% on O7 (mostly p), and 9% on the half of the atoms that is furthest from the defect.", "bonds_and_near_distances_that_change_most_Å_from_-2_to_-3": ["Hf1–O15 2.744 → 2.422", "O7–O15 2.04 → 2.34", "O13–Ba1 3.274 → 3.497", "O7–Hf2 2.833 → 2.968", "Hf1–O16 2.071 → 2.204", "O14–Ba1 3.435 → 3.555", "O7–Ba1 2.419 → 2.322"], "columns": "atom | place at x = 0, in Å from the defect's middle | move to x = 1, in Å | moments at x = 0 and 1, in μB | Bader charges likewise", "nearest_atoms": ["Ba1 | 1.23 -1.35 0.15 | -0.18 0.08 0.01 | 0.04 0.00 | 1.57 1.54", "La1 | -1.23 1.35 -0.15 | -0.01 0.03 -0.01 | 0.00 0.00 | 2.18 2.18", "O1 | -3.27 0.45 -0.51 | 0.01 -0.01 0.00 | 0.00 0.00 | -1.36 -1.36", "O2 | -0.56 -0.06 1.53 | -0.08 0.05 0.05 | 0.00 0.00 | -1.38 -1.39", "O3 | -2.48 3.18 0.55 | -0.01 0.00 0.00 | 0.00 0.00 | -1.35 -1.35", "O4 | -0.12 -0.10 -1.66 | -0.05 0.04 -0.05 | 0.01 0.00 | -1.38 -1.38", "O5 | 2.07 0.77 -0.51 | -0.01 0.01 -0.01 | 0.00 0.00 | -1.34 -1.34", "O6 | 0.06 -2.79 -1.40 | -0.01 -0.01 -0.02 | 0.00 0.00 | -1.38 -1.39", "O7 | 3.43 -2.21 0.67 | -0.24 0.14 -0.13 | 0.41 0.00 | -1.11 -1.35", "O8 | 0.38 2.77 -1.31 | 0.01 0.01 -0.01 | 0.00 0.00 | -1.40 -1.40", "O9 | -0.05 2.65 1.55 | 0.01 0.01 0.00 | 0.00 0.00 | -1.40 -1.41", "O10 | -2.11 2.20 -2.27 | 0.00 0.00 0.00 | 0.00 0.00 | -1.35 -1.35", "O11 | -0.35 -2.83 1.50 | -0.05 -0.01 0.03 | 0.00 0.00 | -1.39 -1.39", "O12 | 1.85 -0.36 2.44 | -0.02 0.00 0.00 | 0.00 0.00 | -1.33 -1.34", "O13 | 3.00 -2.98 -2.07 | 0.06 -0.04 -0.02 | 0.00 0.00 | -1.38 -1.38", "O14 | 2.02 -4.64 -0.45 | 0.03 0.01 0.02 | 0.00 0.00 | -1.37 -1.38", "Hf1 | 3.86 -3.86 -0.37 | 0.03 0.15 0.15 | 0.00 0.00 | 2.74 2.74", "O15 | 5.21 -2.52 1.60 | 0.03 -0.15 -0.10 | 0.49 0.00 | -1.07 -1.39", "O16 | 4.94 -5.27 -1.45 | -0.01 0.03 0.03 | 0.00 0.00 | -1.41 -1.42"]}, "curves_in_HSE06": {"columns": "x | Q in u½Å | the cell's energy in eV above its own minimum, of Ba_Hf–La_Hf(-2) | of Ba_Hf–La_Hf(-3). Brackets mark a point that the curve leaves out, as one charge's electrons are changing their state there or before it, and a dash one that wasn't obtained.", "points": ["-1.39 | -6.93 | 2.608 | (7.498)", "-1.04 | -5.19 | 1.413 | 5.577", "-0.70 | -3.49 | 0.616 | 3.879", "-0.36 | -1.80 | 0.156 | 2.479", "0.00 | 0.00 | 0.000 | 1.340", "0.25 | 1.25 | 0.069 | 0.757", "0.50 | 2.49 | 0.262 | 0.338", "0.75 | 3.74 | 0.554 | 0.085", "1.00 | 4.98 | 0.891 | 0.000", "1.32 | 6.58 | (1.221) | 0.146", "1.65 | 8.21 | – | 0.610", "1.97 | 9.82 | – | 1.414", "2.30 | 11.46 | – | 2.617"]}, "host_crystal": {"primitive_cell_Å": ["5.1136 0.0000 -0.0068", "0.0000 5.1816 0.0000", "-0.8647 0.0000 5.2237"], "supercell_matrix": [[-1, 2, -1], [1, 2, 1], [2, -1, -1]], "nearest_image_Å": 12.4, "means_over_directions_in_r²SCAN": {"optical_permittivity": 4.55, "static_permittivity": 17.6, "mean_longitudinal_optical_phonon_meV": 83}, "masses_of_one_band_and_valley_in_HSE06": {"electron": {"density_of_states": 1.6, "harmonic_mean": 1.3}, "hole": {"density_of_states": 3.1, "harmonic_mean": 2.7}}}, "notes_on_the_results": {"notes_with_values_in_HSE06_unless_they_name_another_method": ["Ba_Hf–La_Hf(-2) is never the lowest charge (a negative U), by at least 0.08 eV: -1 and -3 are equal at 1.77 eV from the valence band's edge.", "In the search for starts this pair at -3 lay above its separated parts at every Fermi level, so there it isn't bound, and would last only while they can't move."]}, "run_times": ["HSE06 relaxation and search for lower electronic states in our DFT code, 3 runs (144 atoms): 29 to 38 s each on one H100.", "HSE06 in our DFT code: both charges' relaxations, the points of both curves, and the searches for lower electronic states (144 atoms): 213 s on one H100.", "HSE06 relaxation of the perfect supercell, and band edges in the primitive cell, in our DFT code (144 atoms): 19 s on one H200.", "HSE06 electron–phonon couplings with the band edges in our DFT code (144 atoms): 152 s on one H100.", "DD-r²SCAN in our DFT code: both charges' relaxations, the points of both curves, and the searches for lower electronic states (144 atoms): 276 s on one H100.", "DD-r²SCAN relaxation of the perfect supercell, and band edges in the primitive cell, in our DFT code (144 atoms): 17 s on one H200.", "HISS in our DFT code: both charges' relaxations, the points of both curves, and the searches for lower electronic states (144 atoms): 319 s on one H100.", "HISS relaxation of the perfect supercell, and band edges in the primitive cell, in our DFT code (144 atoms): 49 s on one H200.", "r²SCAN in our DFT code: both charges' relaxations, the points of both curves, and the searches for lower electronic states (144 atoms): 1,309 s on 32 vCPUs (AMD EPYC 9755).", "r²SCAN relaxation of the perfect supercell, and band edges in the primitive cell, in our DFT code (144 atoms): 20 s on 32 vCPUs (AMD EPYC)."]}